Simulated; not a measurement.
{"formula": "BaCuMgSe3", "space_group": "Cmcm", "property": "relaxed structure and formation energy", "method": {"name": "r²SCAN", "program": "dft", "known_error": "On compounds other than oxides and halides in our tests, it missed measured formation enthalpies by 0.06 eV per atom and volumes by 1.6% on average. Its competing phases and elements may have used any of our builds. Put on one zero, their energies agreed within 0.13 meV per atom in nine of ten, but about one magnetic run in fifty ended in another state."}, "notes": ["A learned potential took the relaxation's first steps, and DFT finished it. No distortion of lower symmetry was looked for, except any that an order of spins or orbitals brings, so the crystal may be unstable against one.", "The hull is built from a list of measured and predicted phases of these elements, in the same method. Most of those were relaxed by a learned potential and then loosely by DFT, which in a few left the potential's cell as it was.", "In our tests the cohesive energies of 22 transition metals missed by 0.4 eV per atom on average, and a compound carries its elements' errors in proportion.", "The states at the Fermi level are averaged over about 0.1 eV.", "A label such as Se1 counts that element's sites, in the structure's order.", "The formation energy is relative to bcc Ba, fcc Cu, hcp Mg and trigonal Se.", "Our list of phases has no other structure of this formula, so none was compared."], "values": {"formation_energy_eV_per_atom": -1.291, "energy_above_hull_meV_per_atom": 71, "cohesive_energy_eV_per_atom": 3.83, "band_gap_eV": 0.0, "states_at_fermi_level_per_eV_per_atom": 0.66, "unenhanced_sommerfeld_coefficient_mJ_per_K2_per_mol_of_atoms": 1.57, "density_g_per_cm3": 5.27, "volume_Å3_per_atom": 24.26, "magnetic_order": "none", "dimensions_of_bonding": 3, "is_polar": false, "nearest_neighbours_Å": {"Cu–Se": 2.41, "Mg–Se": 2.72, "Ba–Se": 3.31}, "neighbours": {"Ba": "8 Se (4 at 3.31, 2 at 3.33 and 2 at 3.56 Å) and 2 Cu at 3.57 Å [1 more Se at 4.17 Å]", "Cu": "4 Se (2 at 2.41 and 2 at 2.42 Å) [CuSe₄ tetrahedron, angles 106 to 117°]", "Mg": "6 Se (2 at 2.72 and 4 at 2.79 Å) [MgSe₆ octahedron, angles 85 to 95°]", "Se1": "2 Cu at 2.41 Å (117° apart), 2 Mg at 2.72 Å and 2 Ba at 3.33 Å", "Se2": "1 Cu at 2.42 Å, 2 Mg at 2.79 Å and 3 Ba (2 at 3.31 and 1 at 3.56 Å)"}, "shortest_distances_of_other_pairs_Å": {"Cu–Mg": 3.36}, "lowest_mixture_of_other_formulas": [{"formula": "BaCuSe2", "space_group": "P4/nmm", "share_of_atoms": 0.667, "formation_energy_eV_per_atom": -1.307, "structure_is_by_analogy": true}, {"formula": "MgSe", "space_group": "P6_3mc", "share_of_atoms": 0.333, "formation_energy_eV_per_atom": -1.473, "structure_is_from": "the Materials Project"}], "energy_above_that_mixture_meV_per_atom": 71}, "structure": {"cell": {"a": 4.118, "b": 13.56, "c": 10.428}, "sites": [["Ba", "4c", 0, 0.2506, 0.25], ["Cu", "4c", 0, 0.5359, 0.25], ["Mg", "4a", 0, 0, 0], ["Se", "4c", 0, 0.9433, 0.25], ["Se", "8f", 0, 0.3681, 0.5549]], "relaxed_in": "r²SCAN", "before_relaxation": {"source": "a calculated one from the Alexandria database", "space_group": "Cmcm", "cell": {"a": 4.145, "b": 13.652, "c": 10.518}, "sites": [["Ba", "4c", 0, 0.2492, 0.25], ["Cu", "4c", 0, 0.5354, 0.25], ["Mg", "4a", 0, 0, 0], ["Se", "4c", 0, 0.9418, 0.25], ["Se", "8f", 0, 0.3683, 0.5544]]}}, "notes_on_the_results": {"notes": ["Through its 8 Se, Ba shares faces with 2 Ba, edges with 4 Ba, 3 Cu and 6 Mg, and corners with 4 Cu and 4 Mg. Through its 4 Se, Cu shares edges with 3 Ba and 4 Mg, and corners with 4 Ba and 2 Cu (Cu–Se–Cu 117°). Through its 6 Se, Mg shares edges with 6 Ba, 4 Cu and 2 Mg, and corners with 4 Ba and 2 Mg (Mg–Se–Mg 147°).", "The MgSe in the mixture lies 11 meV per atom below a measured form, which is in space group Fm-3m (COD 9008673).", "No lower state came from starting with parallel or opposed spins."]}, "run_times": {"relaxation_and_ground_state": ["The learned potential PET-MAD, first guess at the structure, which DFT may not use (12 atoms): 15 s on 4 vCPUs (AMD EPYC).", "r²SCAN single point, 8 runs (12 atoms): from 16 s (120 k-points, light settings) to 50 s (120 k-points, spin-polarised, light settings) on 4 vCPUs (AMD EPYC), summing to 4.2 min.", "r²SCAN single point, 4 runs (24 atoms, spin-polarised, light settings): from 16 s (60 k-points) to 26 s (72 k-points) on 16 vCPUs (AMD EPYC), summing to 81 s.", "r²SCAN relaxation (12 atoms, 144 k-points, 6 steps): 13 s on 16 vCPUs (AMD EPYC).", "r²SCAN single point with band energies (12 atoms, 160 k-points, bands at 160 k-points): 17 s on 16 vCPUs (AMD EPYC).", "Together these used 47 vCPU-minutes."]}}